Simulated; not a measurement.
{"formula": "Sr3Au4Bi2", "space_group": "C2/m", "property": "optical response and colour of a metal", "method": {"name": "r²SCAN+rVV10", "program": "dft", "known_error": "In our tests on 21 metals, its reflectance near 633 nm missed the measured one by 4 percentage points in the median, but by 19 to 28 in copper, TiN and AuAl₂, and in an earlier test by 38 in VN."}, "notes": ["The spectrum is that of independent particles, without local fields or spin–orbit coupling. The free electrons' damping isn't calculated, but taken as 0.1 eV. The transitions between bands are smeared by 0.1 eV, and their lifetimes, which would smooth peaks and dips, are left out.", "A reflectance is a flat surface's at normal incidence, and the colour is that of its mirror reflection in daylight. They and ε are means over polarisations. The film is free-standing and has that mean ε, and the sunlight is AM1.5G. The sphere is far smaller than the wavelength, and a value for a range is a mean over photon energy.", "r²SCAN+rVV10 puts the filled d bands of Au too high, so any transitions from them begin too low, in a true metal by some tenths of an eV.", "The lowest plasmon is taken as the first energy at which ε₁ rises through zero with an ε₂ under 2, or under 5 if that zero is sharp. The strongest peak of energy loss can lie far higher. Over 8 eV ε₁ often grazes zero, so the plasmon can be many eV wide, and another zero could have counted. Its energy hasn't been tested against measurement."], "values": {"unscreened_plasma_energy_of_free_electrons_eV": 3.09, "least_unscreened_plasma_energy_over_polarisations_eV": 0.62, "polarisation_of_plasmon_and_onset": "in the direction in which the crystal conducts best", "lowest_plasmon_eV": 10.78, "interband_onset_eV": null, "reflectance_percent": {"450 nm": 52, "550 nm": 54, "633 nm": 48, "650 nm": 47}, "permittivity_at_633_nm": {"ε1": 11, "ε2": 19}, "interband_ε2": {"0.5 eV": 29, "0.75 eV": 18, "1 eV": 14, "1.25 eV": 9.9, "1.5 eV": 8.8, "2 eV": 20, "3 eV": 8.4, "5 eV": 6.3}, "colour_CIELAB": {"L*": 78, "a*": -6, "b*": 1, "C*": 6}, "sunlight_absorbed_by_an_opaque_piece_percent": 51, "daylight_through_a_10_nm_film_percent": 21, "width_of_hyperbolic_range_eV": 0.4, "absorption_of_a_small_sphere_in_water_um2_per_um3": {"400 to 700 nm": 19, "700 to 1350 nm": 6.2}, "mean_interband_ε2_from_800_to_2500_nm": 15}, "structure": {"cell": {"a": 11.83, "b": 4.751, "c": 9.417, "beta": 109.54}, "sites": [["Sr", "2a", 0, 0, 0], ["Sr", "4i", 0.3401, 0, 0.3276], ["Au", "4i", 0.0553, 0, 0.396], ["Au", "4i", 0.2753, 0, 0.949], ["Bi", "4i", 0.3844, 0, 0.7197]], "relaxed_in": "r²SCAN+rVV10", "starting_structure": "a calculated one from the Alexandria database"}, "ground_state": {"method": "r²SCAN+rVV10", "program": "dft", "energy_above_hull_meV_per_atom": 28, "magnetic_order": "none"}, "notes_on_the_results": {"notes": ["The free electrons' plasma energy is 3.09 eV (4.3 along b, 3.1 at 28° from c and 0.6 at 47° from a). The plasmon is given for light polarised in the direction in which the crystal conducts best. That polarisation's ε₁ first rises through zero at 1.18 eV, but with an ε₂ of 12 that is too damped to count as a plasmon. The lowest zero that is sharp, or has little loss, is the plasmon at 10.78 eV.", "Up to 8 eV, the mean ε₂ of the transitions between bands has a local peak of 23 at 2.2 eV. For light polarised in the direction in which the crystal conducts best, the ε₂ of the transitions between bands is already over 1 at 0.3 eV, the lowest energy that is looked at, so no onset is given. A clear window, in which it stays under 1 just above the plasmon, is looked for only where the plasmon lies under 5 eV.", "At 633 nm, depending on the polarisation, the reflectance runs from 43 to 52%, a contrast of 9 points.", "The absorption of a small sphere of it in water has no strong, clear peak between 0.5 and 5 eV, but rises to 64 μm² per μm³ by 5 eV. The sphere's plasmon needs ε₁ near −3.5 and a small ε₂.", "From 0.3 eV, the lowest energy that is looked at, to 0.70 eV the crystal is hyperbolic: ε₁ is negative for one polarisation and positive for another, and in both larger in size than ε₂. The loss matters least at 0.31 eV, where ε is −149 + 78i along b and 13 + 4.2i at 53° from a. Its upper end is set by the negative ε₁, and just beyond it ε is −21 + 22i along b."]}, "run_times": {"this_property": ["r²SCAN+rVV10 single point with independent-particle optics (9 atoms, 240 k-points, 120-point k-mesh for the optics, 153 bands, k·p interpolation between the k-points): 52 s on 16 vCPUs (AMD EPYC)."]}}